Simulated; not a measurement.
{"formula": "Ag3Bi3ZrS8", "space_group": "R-3m", "property": "spin–orbit splittings at the band edges", "method": {"name": "r²SCAN with spin–orbit coupling", "program": "dft", "known_error": "In our tests on 11 semiconductors with no atom heavier than tellurium, r²SCAN's split-off energies were typically 5% under the measured ones (in Carrier and Wei, arXiv:cond-mat/0403409), while its gaps are usually too narrow, and its spin splittings have had only one test against measurement (Sakano et al., arXiv:1205.3005)."}, "notes": ["The bands, and so the gap, were made self-consistent with spin–orbit coupling, with no atom moved.", "The crystal has an inversion, which with time reversal keeps every level twofold, so no band's spins are split.", "Coordinates of k are in the reciprocal axes of the conventional cell.", "The remaining notes are on the crystal's structure and ground state.", "r²SCAN puts Cu's and Ag's filled d levels too high, so such a compound's gap is typically 0.6 to 1.1 eV too narrow, and can close.", "With spin–orbit coupling a gap in r²SCAN is usually too narrow, so it needn't be nearer the real one than the gap without."], "values": {"r²SCAN_gap_without_the_coupling_eV": 1.06, "r²SCAN_gap_with_the_coupling_eV": 0.59, "valence_top_at": "zone-boundary point k = (0, 0.5, 1)", "conduction_bottom_at": "Γ", "valence_spin_splitting_meV": 0, "valence_spin_splitting_coefficient_α_eV_Å": 0, "conduction_spin_splitting_meV": 0, "conduction_spin_splitting_coefficient_α_eV_Å": 0}, "structure": {"cell": {"a": 7.983, "c": 18.95}, "sites": [["Ag", "9d", 0.5, 0, 0.5], ["Bi", "9e", 0.5, 0, 0], ["Zr", "3a", 0, 0, 0], ["S", "6c", 0, 0, 0.2462], ["S", "18h", 0.1545, 0.8455, 0.0785]], "relaxed_in": "r²SCAN", "starting_structure": "a calculated one from the Alexandria database"}, "ground_state": {"method": "r²SCAN", "program": "dft", "energy_above_hull_meV_per_atom": 24, "magnetic_order": "none"}, "notes_on_the_results": {"notes": ["Without the coupling, neither edge is a threefold level that lies clear of the other bands, so no split-off energy is given."]}, "run_times": {"this_property": ["r²SCAN+SOC single point with band energies (15 atoms, 3×3×3 k-mesh, with a search for the band edges over many further k-points): 15 s on 16 vCPUs (AMD EPYC)."]}}